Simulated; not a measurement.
{"formula": "Bi2CdZrO6", "space_group": "R3", "property": "relaxed structure and formation energy", "method": {"name": "r²SCAN", "program": "dft", "known_error": "On oxides and halides in our tests, it missed measured formation enthalpies by 0.07 eV per atom and volumes by 1% on average. Its competing phases and elements may have used any of our builds. Put on one zero, their energies agreed within 0.13 meV per atom in nine of ten, but about one magnetic run in fifty ended in another state."}, "notes": ["A learned potential took the relaxation's first steps, and DFT finished it. No distortion of lower symmetry was looked for, except any that an order of spins or orbitals brings, so the crystal may be unstable against one.", "The values with spin–orbit coupling rest on a further run, with no atom moved. All the others leave it out. In our tests on four compounds of Pb, formation energies lay 0.12 eV per atom below measured enthalpies on average without the coupling, and 0.03 below with it.", "The hull is built from a list of measured and predicted phases of these elements, in the same method. Most of those were relaxed by a learned potential and then loosely by DFT, which in a few left the potential's cell as it was.", "In our tests the cohesive energies of 22 transition metals missed by 0.4 eV per atom on average, and a compound carries its elements' errors in proportion.", "Without spin–orbit coupling, which lowers free atoms of Tl, Pb, Bi and Po, the cohesive energy is too high.", "A label such as Bi1 counts that element's sites, in the structure's order.", "Our list of phases has no other structure of this formula, so none was compared.", "With spin–orbit coupling a gap in r²SCAN is usually too narrow, so it needn't be nearer the real one than the gap without."], "structure": {"cell": {"a": 5.904, "c": 14.756}, "sites": [["Bi", "3a", 0, 0, 0], ["Bi", "3a", 0, 0, 0.5001], ["Cd", "3a", 0, 0, 0.2212], ["Zr", "3a", 0, 0, 0.7129], ["O", "9b", 0.0846, 0.7361, 0.77], ["O", "9b", 0.085, 0.3874, 0.2742]], "relaxed_in": "r²SCAN", "before_relaxation": {"source": "a calculated one from the Alexandria database", "space_group": "R3", "cell": {"a": 5.929, "c": 15.102}, "sites": [["Bi", "3a", 0, 0, 0], ["Bi", "3a", 0, 0, 0.5001], ["Cd", "3a", 0, 0, 0.2207], ["Zr", "3a", 0, 0, 0.7126], ["O", "9b", 0.0701, 0.7253, 0.7705], ["O", "9b", 0.0755, 0.3869, 0.2755]]}}, "values": {"formation_energy_eV_per_atom": -1.972, "energy_above_hull_meV_per_atom": 48, "cohesive_energy_eV_per_atom": 4.81, "band_gap_eV": 3.41, "gap_is_direct": false, "least_direct_gap_eV": 3.6, "density_g_per_cm3": 8.03, "volume_Å3_per_atom": 14.85, "magnetic_order": "none", "formation_energy_with_spin_orbit_eV_per_atom": -1.878, "band_gap_with_spin_orbit_eV": 2.95, "least_direct_gap_with_spin_orbit_eV": 3.07, "dimensions_of_bonding": 3, "is_polar": true, "nearest_neighbours_Å": {"Zr–O": 2.04, "Cd–O": 2.22, "Bi–O": 2.23}, "neighbours": {"Bi1": "6 O (3 at 2.29 and 3 at 2.49 Å)", "Bi2": "6 O (3 at 2.23 and 3 at 2.60 Å)", "Cd": "6 O (3 at 2.22 and 3 at 2.44 Å) [CdO₆ octahedron, angles 75 to 108°]", "Zr": "6 O (3 at 2.04 and 3 at 2.21 Å) [ZrO₆ octahedron, angles 76 to 104°]", "O1": "1 Zr at 2.04 Å, 2 Bi at 2.29 and 2.60 Å and 1 Cd at 2.44 Å", "O2": "1 Zr at 2.21 Å, 1 Cd at 2.22 Å and 2 Bi at 2.23 and 2.49 Å"}, "shortest_distances_of_other_pairs_Å": {"Bi–Zr": 3.14, "Bi–Cd": 3.26}, "lowest_mixture_of_other_formulas": [{"formula": "Bi2CdO4", "space_group": "I4_1/amd", "share_of_atoms": 0.7, "formation_energy_eV_per_atom": -1.282, "structure_is_from": "the Materials Project"}, {"formula": "ZrO2", "space_group": "P2_1/c", "share_of_atoms": 0.3, "formation_energy_eV_per_atom": -3.742, "structure_is_from": "the Materials Project"}], "energy_above_that_mixture_meV_per_atom": 48}, "notes_on_the_results": {"notes": ["Through its 6 O, Bi1 shares a face with 1 Cd, edges with 3 Zr, and corners with 6 Bi (Bi–O–Bi 118 to 126°) and 3 Cd. Through its 6 O, Bi2 shares a face with 1 Zr, edges with 3 Cd, and corners with 6 Bi (Bi–O–Bi 118 to 126°) and 3 Zr. Through its 6 O, Cd shares a face with 1 Bi, edges with 3 Bi, and corners with 3 Bi and 6 Zr. Through its 6 O, Zr shares a face with 1 Bi, edges with 3 Bi, and corners with 3 Bi and 6 Cd.", "The formation energy is relative to rhombohedral Bi, hcp Cd, ω-Zr (lower in r²SCAN than its usual form) and O₂ molecules.", "No moments survive from a start with parallel spins.", "The band gap is indirect, from a point near k = (0.26, 0.07, 1.11) to the zone-boundary point k = (0, 0.5, 1). The least direct gap lies at a point near k = (0.04, 0.42, 0.98). Here k is in the reciprocal axes of the conventional cell.", "Without spin–orbit coupling, a wide gap in r²SCAN of an oxide of Bi is typically within about 10% of the measured edge of absorption."]}, "run_times": {"relaxation_and_ground_state": ["The learned potential PET-MAD, first guess at the structure, which DFT may not use (10 atoms): 10 s on 4 vCPUs (AMD EPYC).", "r²SCAN single point, 3 runs (10 atoms): from 5 s (50 k-points) to 20 s (320 k-points) on 4 vCPUs (Intel Xeon), summing to 40 s.", "r²SCAN relaxation (10 atoms, 4×4×4 k-mesh, 6 steps): 23 s on 4 vCPUs (Intel Xeon).", "r²SCAN single point with band energies, 3 runs (10 atoms, 4×4×4 k-mesh): from 12 s (bands at 30 k-points) to 26 s (bands at 81 k-points) on 4 vCPUs (Intel Xeon), summing to 57 s.", "r²SCAN+SOC single point with band energies, 2 runs (10 atoms, 50 k-points): 15 s (bands at 12 k-points) and 21 s (with a search for the band edges over many further k-points) on 16 vCPUs (Intel Xeon).", "Together these used 18 vCPU-minutes."]}}